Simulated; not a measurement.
{"formula": "CaLa2O4", "space_group": "Pnma", "property": "relaxed structure and formation energy", "method": {"name": "r²SCAN", "program": "dft", "known_error": "On oxides and halides in our tests, it missed measured formation enthalpies by 0.07 eV per atom and volumes by 1% on average. Its competing phases and elements may have used any of our builds. Put on one zero, their energies agreed within 0.13 meV per atom in nine of ten, but about one magnetic run in fifty ended in another state."}, "notes": ["The hull is built from a list of measured and predicted phases of these elements, in the same method. Most of those were relaxed by a learned potential and then loosely by DFT, which in a few left the potential's cell as it was.", "A label such as La1 counts that element's sites, in the structure's order.", "The formation energy is relative to fcc Ca, double hcp La and O₂ molecules.", "Our list of phases has no other structure of this formula, so none was compared.", "The gap in r²SCAN is typically 20 to 30% too narrow, by our tests."], "caution": "Some of these results are doubtful; see the notes after them.", "values": {"formation_energy_eV_per_atom": -3.419, "energy_above_hull_meV_per_atom": 131, "cohesive_energy_eV_per_atom": 6.46, "band_gap_eV": 3.49, "gap_is_direct": false, "least_direct_gap_eV": 3.73, "density_g_per_cm3": 5.71, "volume_Å3_per_atom": 15.85, "magnetic_order": "none", "dimensions_of_bonding": 3, "is_polar": false, "nearest_neighbours_Å": {"La–O": 2.28, "Ca–O": 2.29}, "neighbours": {"Ca": "7 O (1 at 2.29 and 6 at 2.59 to 2.71 Å)", "La1": "6 O (3 at 2.28 to 2.30 and 3 at 2.58 to 2.75 Å) [LaO₆ octahedron, uneven bonds, angles 79 to 105°; 1 more O at 3.39 Å]", "La2": "7 O at 2.41 to 2.73 Å", "O1 and O2": "3 La at 2.30 to 2.52 Å and 2 Ca at 2.60 to 2.71 Å", "O3": "4 La (2 at 2.58, 1 at 2.73 and 1 at 2.75 Å) and 2 Ca at 2.59 Å", "O4": "3 La (2 at 2.28 and 1 at 2.41 Å) and 1 Ca at 2.29 Å"}, "shortest_distances_of_other_pairs_Å": {"Ca–La": 3.37, "Ca–Ca": 3.61, "La–La": 3.61}, "lowest_mixture_of_other_formulas": [{"formula": "La2O3", "space_group": "P-3m1", "share_of_atoms": 0.714, "formation_energy_eV_per_atom": -3.683, "structure_is_from": "the Materials Project"}, {"formula": "CaO", "space_group": "Fm-3m", "share_of_atoms": 0.286, "formation_energy_eV_per_atom": -3.219, "structure_is_from": "the Materials Project"}], "energy_above_that_mixture_meV_per_atom": 131}, "structure": {"cell": {"a": 10.267, "b": 3.614, "c": 11.965}, "sites": [["Ca", "4c", 0.2514, 0.25, 0.1394], ["La", "4c", 0.0643, 0.25, 0.8767], ["La", "4c", 0.1046, 0.25, 0.3914], ["O", "4c", 0.0587, 0.25, 0.5937], ["O", "4c", 0.2668, 0.25, 0.7946], ["O", "4c", 0.3358, 0.25, 0.504], ["O", "4c", 0.5389, 0.25, 0.302]], "relaxed_in": "r²SCAN", "before_relaxation": {"source": "a guess, made by putting other elements into a known structure and scaling its cell", "space_group": "Pnma", "cell": {"a": 10.359, "b": 3.568, "c": 12.211}, "sites": [["Ca", "4c", 0.25, 0.25, 0.1465], ["La", "4c", 0.0748, 0.25, 0.8859], ["La", "4c", 0.0822, 0.25, 0.3882], ["O", "4c", 0.069, 0.25, 0.5767], ["O", "4c", 0.2871, 0.25, 0.8231], ["O", "4c", 0.3748, 0.25, 0.517], ["O", "4c", 0.4871, 0.25, 0.2829]]}}, "notes_on_the_results": {"notes": ["DFT reaches this structure both by itself and after a learned potential has taken the relaxation's first steps. No distortion of lower symmetry was looked for, except any that an order of spins or orbitals brings, so the crystal may be unstable against one.", "The crystal's relaxation moved far from the starting structure.", "Through its 7 O, Ca shares faces with 2 Ca and 1 La, edges with 6 La, and corners with 8 La. Through its 6 O, La1 shares edges with 3 Ca and 6 La, and corners with 4 Ca and 3 La (La–O–La 120 to 178°). Through its 7 O, La2 shares a face with 1 Ca, edges with 3 Ca and 6 La, and corners with 4 Ca and 3 La.", "The relaxed crystal is itself among the listed phases, one built by analogy with a form of BaLa₂O₄.", "No moments survive from a start with parallel spins.", "The band gap is indirect, from a point near k = (0, 0.41, 0) to Γ. The least direct gap lies at Γ. Here k is in the reciprocal axes of the conventional cell."]}, "run_times": {"relaxation_and_ground_state": ["The learned potential PET-MAD, first guess at the structure, which DFT may not use (28 atoms): 21 s on 4 vCPUs (AMD EPYC).", "r²SCAN single point, 2 runs (28 atoms, 24 k-points, spin-polarised): 35 to 36 s each on 4 vCPUs (AMD EPYC).", "r²SCAN single point (28 atoms, 80 k-points): 16 s on 16 vCPUs (AMD EPYC).", "r²SCAN relaxation (28 atoms, 24 k-points, 6 steps): 14 s on 16 vCPUs (AMD EPYC).", "r²SCAN relaxation (28 atoms, 12 k-points, 7 steps): 34 s on 4 vCPUs (AMD EPYC).", "r²SCAN single point with band energies (28 atoms, 24 k-points, bands at 52 k-points): 17 s on 16 vCPUs (AMD EPYC).", "r²SCAN single point with band energies (28 atoms, 24 k-points, bands at 12 k-points): 25 s on 4 vCPUs (AMD EPYC).", "Together these used 23 vCPU-minutes."]}}